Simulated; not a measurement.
{"formula": "Cs2TaBr5Cl", "space_group": "I4mm", "property": "electric field gradients and quadrupole couplings", "method": {"name": "r²SCAN+rVV10", "program": "dft", "known_error": "In our tests on 74 crystals, none a known magnet or with a U, 83 quadrupole couplings lay typically 10% from the measured ones, but small ones can be far off, and in four salts with nearly degenerate d orbitals Fe's Mössbauer splittings were mostly 1.6 to 3 times too large."}, "notes": ["The gradients are for atoms at rest. Vzz is the tensor's principal value of largest size. A coupling is the size of eQVzz/h, for the isotope's tabulated quadrupole moment Q (Stone, IAEA, INDC(NDS)-0833, 2021). A site's number counts its element's sites in the structure's order.", "Spin–orbit coupling is left out, which can move the gradients at and beside Ta. In our tests it moved some heavy elements' by next to nothing, and Bi's in Bi₂Se₃ by over half.", "The gradients are those of the magnetic state, whose order, uneven filling of the orbitals or slight distortion can give a site a gradient or an asymmetry that the structure's symmetry forbids. Where it makes a site's atoms differ, the largest is given. An NQR line leaves out the hyperfine field of that order, which would split it.", "The remaining notes are on the crystal's structure and ground state.", "Without a U, the gap in r²SCAN+rVV10 of a compound with moments on an open d shell can be several times too narrow.", "The magnetic orders were compared without spin–orbit coupling, which is strong on Ta, and can change which is lowest.", "r²SCAN+rVV10 can choose the wrong magnetic order, or give one to a crystal that really has none."], "values": {"sites": {"Cs": {"Vzz_1e21_V_per_m2": -2.03, "asymmetry": 0.66, "isotope": "133Cs", "quadrupole_coupling_size_MHz": 0.169, "highest_NQR_line_MHz": 0.034}, "Ta": {"Vzz_1e21_V_per_m2": 16.3, "asymmetry": 0.0, "isotope": "181Ta", "quadrupole_coupling_size_MHz": 1250, "highest_NQR_line_MHz": 268}, "Br1": {"Vzz_1e21_V_per_m2": 15.2, "asymmetry": 0.0, "isotope": "79Br", "quadrupole_coupling_size_MHz": 114, "highest_NQR_line_MHz": 56.8}, "Br2": {"Vzz_1e21_V_per_m2": 19.0, "asymmetry": 0.4, "isotope": "79Br", "quadrupole_coupling_size_MHz": 142, "highest_NQR_line_MHz": 72.9}, "Cl": {"Vzz_1e21_V_per_m2": 6.4, "asymmetry": 0.0, "Vzz_axis": "along c (towards a neighbouring Ta)", "isotope": "35Cl", "quadrupole_coupling_size_MHz": 12.6, "highest_NQR_line_MHz": 6.32}}}, "structure": {"cell": {"a": 7.675, "c": 10.23}, "sites": [["Cs", "4b", 0, 0.5, 0], ["Ta", "2a", 0, 0, 0.2481], ["Br", "2a", 0, 0, 0.4966], ["Br", "8c", 0.2392, 0.2392, 0.25], ["Cl", "2a", 0, 0, 0.0167]], "relaxed_in": "r²SCAN+rVV10", "starting_structure": "a calculated one from the Alexandria database"}, "ground_state": {"method": "r²SCAN+rVV10", "program": "dft", "energy_above_hull_meV_per_atom": 0, "magnetic_order": "antiferromagnetic"}, "notes_on_the_results": {"notes": ["By Löwdin's projections, Cl's p orbital along the axis of Vzz holds 1.71 electrons, and the two across it 1.82 each on average. These counts move charge from anions to cations, so they compare only between sites with like neighbours, and to about 0.03 electron. In our tests an imbalance of under 0.2 electron followed the gradient poorly."]}, "run_times": {"this_property": ["r²SCAN+rVV10 single point with electric field gradients (18 atoms, 64 k-points, spin-polarised): 24 s on 16 vCPUs (AMD EPYC).", "r²SCAN+rVV10 single point (18 atoms, 64 k-points, spin-polarised): 62 s on 16 vCPUs (Intel Xeon).", "Together these used 23 vCPU-minutes."]}}